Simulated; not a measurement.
{"formula": "LiPrW2O8", "space_group": "P-1", "property": "refractive index and optical absorption", "method": {"name": "r²SCAN by independent particles, moved to HSE06's gap, without excitons, local fields, phonons or spin–orbit coupling", "program": "our DFT code"}, "notes": ["If p, d or f levels of W form a band edge, spin–orbit coupling mixes them, which can brighten a weak or forbidden transition, though not one that parity forbids. The 4f electrons of Pr are held in the core, so every transition from or to them is missing, and the real crystal can absorb light below these onsets.", "The onsets share the error of HSE06's gap. In our tests on 35 oxides of early transition metals to which it gave over 4 eV, HSE06's gap was always wider than the measured one, mostly an edge of absorption, by 1.0 eV on average.", "Coordinates of k are in the reciprocal axes of the conventional cell.", "The remaining notes are on the crystal's structure and ground state.", "Pr is calculated as trivalent, with its 4f electrons held in the core, so their moment and levels are left out. Its PAW file is pslibrary's, regenerated with an added f projector that was set by agreement with VASP.", "Pr's filled 4f level can really lie above the anions' bands, and narrow the gap greatly.", "The gap in r²SCAN is usually too narrow, unless a real 4f level lies inside it.", "The ground state's values with spin–orbit coupling are our DFT code's without it, plus the changes that VASP finds in r²SCAN, since our DFT code can't add it with our PAW files that hold 4f electrons in the core."], "caution": "Some of these results are doubtful; see the notes after them.", "structure": {"cell": {"a": 7.102, "b": 7.376, "c": 7.535, "alpha": 114.26, "beta": 115.34, "gamma": 91.09}, "sites": [["Li", "2i", 0.2537, 0.1717, 0.0007], ["Pr", "2i", 0.1816, 0.7873, 0.4583], ["W", "2i", 0.2568, 0.7944, 0.0261], ["W", "2i", 0.3565, 0.401, 0.7154], ["O", "2i", 0.0409, 0.8047, 0.0912], ["O", "2i", 0.1397, 0.4935, 0.8057], ["O", "2i", 0.181, 0.1476, 0.5695], ["O", "2i", 0.1805, 0.8658, 0.8098], ["O", "2i", 0.2923, 0.4895, 0.5185], ["O", "2i", 0.3861, 0.6699, 0.2571], ["O", "2i", 0.4448, 0.0324, 0.2471], ["O", "2i", 0.4848, 0.3275, 0.0125]], "relaxed_in": "r²SCAN", "starting_structure": "a measured one from the Crystallography Open Database"}, "values": {"refractive_index_at_long_wavelengths": 2.04, "electronic_permittivity": 4.16, "refractive_index_at_589_nm": 2.09, "refractive_index_at_589_nm_by_polarisation": {"at 44° from a": 2.05, "at 22° from c": 2.09, "at 47° from a": 2.13}, "birefringence_at_long_wavelengths": 0.073, "birefringence_at_589_nm": 0.081, "abbe_number": 31, "onset_of_direct_absorption_at_1_per_μm_eV": 5.16, "onset_above_band_gap_eV": 0.14, "onset_of_direct_absorption_at_10_per_μm_eV": 5.49, "direct_absorption_at_589_nm_per_μm": 0, "efficiency_of_an_ideal_solar_cell_0.5_μm_thick_by_direct_absorption_percent": 0.0}, "ground_state": {"method": "r²SCAN", "program": "our DFT code", "energy_above_hull_meV_per_atom": 0, "magnetic_order_without_4f_moments": "none"}, "notes_on_the_results": {"notes": ["Every transition is moved up by 1.07 eV, which makes the least direct gap 5.14 eV, as in HSE06. The band gap in HSE06 is 5.02 eV, and without phonons nothing is absorbed between the two.", "The transition across r²SCAN's least direct gap, at a point near k = (0.19, −0.23, 0.35), is weak: its Kane energy 2|p|²/m is 0.02 eV, as a mean over polarisations. The first transition at that point whose mean Kane energy is 1 eV or more lies 1.33 eV higher.", "The polarisations' onsets lie close together: their spread, from where one reaches 1 per μm to where all do, is 0.06 eV.", "Up to 12 eV, the mean ε₂, smoothed, has peaks of 7.7 at 6.7 eV and 5.1 at 10.9 eV.", "Spin–orbit coupling, which is left out, narrows the least direct gap by an estimated 0.06 eV, and may move the onsets by as much.", "The remaining notes are on the crystal's structure and ground state.", "Learned potentials relaxed some other structures of this formula and put them higher, and DFT didn't calculate them, so one may still be lower."], "on_the_method": {"known_error": "We have no test with 4f electrons held in the core, and in our tests on 54 other crystals with direct gaps over 1.2 eV, it missed the refractive index measured below the gap by 3% on average."}}, "run_times": {"this_property": ["Our DFT code, HSE06 single point with band energies (24 atoms, 3×3×3 k-mesh, bands at 9 k-points): 3.9 min on 16 vCPUs (AMD EPYC).", "Our DFT code, r²SCAN single point with independent-particle optics, 2 runs (24 atoms, 4×4×4 k-mesh): 28 s (1 k-point for the optics, 71 empty bands) and 4.9 min (100 empty bands) on 16 vCPUs (AMD EPYC).", "Together these used 2.5 vCPU-hours."]}}